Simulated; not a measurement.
{"formula": "V2Ni2Pd", "space_group": "P4/mbm", "property": "Bader charges", "method": {"name": "r²SCAN, with Bader's analysis of the density", "program": "our DFT code", "known_error": "In our tests on over 100 crystals, our DFT code's and VASP's mean charges of an element differed by 0.01 e in the median, and by about 0.3 e at most, in perchlorates, where our DFT code's match a calculation with all the electrons."}, "notes": ["A Bader charge is not an oxidation state: in a salt it's usually smaller, and in an alloy it also counts how the atoms share the space.", "Our own script averages the atoms' charges, and gives any maximum of the density on a bond between two like atoms of a non-metal or metalloid to those atoms.", "Electrons between the atoms, as in an electride, count as an atom's unless the density has a maximum there.", "The remaining notes are on the crystal's structure and ground state.", "A non-collinear magnetic order, of which none was calculated, may be lower.", "r²SCAN can give a metal moments that are too large, or that the real one lacks, and can choose the wrong order."], "caution": "The crystal's structure or ground state is in some doubt; see the notes after the results.", "values": {"mean_charges_e": {"V": 1.09, "Ni": -0.77, "Pd": -0.65}, "mean_basin_volumes_Å3": {"V": 9.8, "Ni": 12.9, "Pd": 17.3}}, "structure": {"cell": {"a": 6.816, "c": 2.702}, "sites": [["V", "4g", 0.1708, 0.6708, 0], ["Ni", "4h", 0.3742, 0.8742, 0.5], ["Pd", "2b", 0, 0, 0.5]], "relaxed_in": "r²SCAN", "starting_structure": "a calculated one from the Alexandria database"}, "ground_state": {"method": "r²SCAN", "program": "our DFT code", "energy_above_hull_meV_per_atom": 83, "magnetic_order": "antiferromagnetic", "kind_of_order_is_decided_in_this_method": false}, "notes_on_the_results": {"notes": ["The remaining notes are on the crystal's structure and ground state.", "The magnetic order is undecided, since the lowest states are too close to rank with confidence.", "In its magnetic order, a distortion shifts atoms by up to 0.02 Å, which is averaged out in the structure that is given."]}, "run_times": {"this_property": ["Our DFT code, r²SCAN single point with Bader charges (40 atoms, 192 k-points, spin-polarised): 73 s on 16 vCPUs (AMD EPYC)."]}}